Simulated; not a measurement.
{"formula": "BaS2", "space_group": "Immm", "property": "spin–orbit splittings at the band edges", "method": {"name": "r²SCAN with spin–orbit coupling", "program": "dft", "known_error": "In our tests on 11 semiconductors with no atom heavier than tellurium, r²SCAN's split-off energies were typically 5% under the measured ones (in Carrier and Wei, arXiv:cond-mat/0403409), while its gaps are usually too narrow, and its spin splittings have had only one test against measurement (Sakano et al., arXiv:1205.3005)."}, "notes": ["The bands, and so the gap, were made self-consistent with spin–orbit coupling, with no atom moved.", "The crystal has an inversion, which with time reversal keeps every level twofold, so no band's spins are split.", "Coordinates of k are in the reciprocal axes of the conventional cell.", "The remaining notes are on the crystal's structure and ground state.", "The gap in r²SCAN+rVV10 is typically 20 to 30% too narrow, by our tests."], "structure": {"cell": {"a": 5.315, "b": 5.622, "c": 6.036}, "sites": [["Ba", "2a", 0, 0, 0], ["S", "4f", 0.3015, 0.5, 0]], "relaxed_in": "r²SCAN+rVV10", "starting_structure": "a calculated one from the Alexandria database"}, "values": {"r²SCAN_gap_without_the_coupling_eV": 1.23, "r²SCAN_gap_with_the_coupling_eV": 1.23, "valence_top_at": "zone-boundary point k = (0, 0.5, 0.5)", "conduction_bottom_at": "near k = (0.5, 0, 0)", "valence_spin_splitting_meV": 0, "valence_spin_splitting_coefficient_α_eV_Å": 0, "conduction_spin_splitting_meV": 0, "conduction_spin_splitting_coefficient_α_eV_Å": 0}, "measured": ["Measured on BaS2 (C2/c): band gap 2.7 eV (film, 295 K, optical transmission).", "Measured on BaS2 (C2/c): optical gap 2.7 eV (give or take 0.1, taken as an indirect gap, at room temperature, from a Tauc plot of transmittance, on a polycrystalline film)."], "ground_state": {"method": "r²SCAN+rVV10", "program": "dft", "energy_above_hull_meV_per_atom": 49, "magnetic_order": "none"}, "notes_on_the_results": {"notes": ["Without the coupling, neither edge is a threefold level that lies clear of the other bands, so no split-off energy is given.", "The remaining notes are on the crystal's structure and ground state.", "Another structure of this formula, a measured one (COD 2106695) in space group C2/c, lies 43 meV per atom below the crystal."]}, "run_times": {"this_property": ["r²SCAN single point, 2 runs (3 atoms): 5 s (108 k-points) and 6 s (432 k-points) on 4 vCPUs (AMD EPYC).", "r²SCAN single point with band energies, 3 runs (3 atoms, 108 k-points): from 6 s (bands at 15 k-points) to 11 s (bands at 155 k-points) on 4 vCPUs (AMD EPYC), summing to 24 s.", "r²SCAN+SOC single point with band energies (3 atoms, 108 k-points, with a search for the band edges over many further k-points): 13 s on 4 vCPUs (AMD EPYC).", "Together these used 3.2 vCPU-minutes."]}}